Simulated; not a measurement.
{"series": "the dangling bond left at site 159 in a stack of Si₃N₄ on the polar faces of Al₀.₂₅Ga₀.₇₅N, and in stacks of the same bonding, by the channel's share of Al", "what_changes": "the channel's share of Al", "about": "These values are gathered from the members' own records, and the series may have further members that aren't given here. A pair of members is compared in the methods that have both. The methods disagree on it if two put it in opposite orders, each by more than any stated margin, and it's otherwise too close to tell if one is within that margin. Signs are counted likewise. A percentage is null where the mean size is within the margin. Agreement between methods doesn't show that they're right.", "quantities": [{"quantity": "the level +1/0, in eV over the valence edge that each member names", "methods_and_checks": ["Plane-wave PAW DFT, with waves that fade out about a cutoff of 510 eV and end at 561, the one k-point (¼, ¼, ¼) and 0.01 eV of Gaussian smearing. The meta-GGA r²SCAN and the screened hybrid HSE06 each relaxed all the atoms, at a fixed lattice. Each cell is a periodic stack of 200 to 350 atoms or so, and a charge's images are corrected for in a model of layered dielectrics. Each charge has the lowest form that a search found near that site with the charge kept at the defect. Where a level lies outside the stack's gap, one of its charges is only metastable, and may lie several eV over a form that gives its carrier to the bands. A layer's band edges are calculated apart, in the same functional on a k-mesh, and lined up by the potential at its inner atoms. They are the bulk material's, and lack a thin layer's confinement, though a monolayer's are those of the lone sheet. A crystal's have r²SCAN's shift from spin–orbit coupling, which nothing else has, and a glass's lie in the tails of its bands. Against 10 measured levels of dangling bonds at Si and SiC under SiO₂, HSE06 was 0.58 eV off on average (28% of the gap). That failed our check, as it did no better between like cases than predicting no change. On Si its +1/0 levels were on average 0.31 eV too low (28%), and its 0/−1 levels 0.13 eV too high (12%). On SiC those of a C adatom over a second-layer C, which may not be the measured centre, were 2.01 eV too high (62%). On the hollow site, which was tried afterwards, its +1/0 level was 0.43 eV too low (13%), and its 0/−1 level 0.92 eV too high (28%). Against 46 measured levels of main-group defects in bulk crystals, placed in the middle of such stacks' channels, HSE06 gave a value for 43, and was 0.13 eV off on average (7% of the gap). That missed our marks, but beat predicting no change between like cases. Against 24 measured levels of transition metals placed likewise, HSE06 was 0.18 eV off on average (13% of the gap). That passed our check. Against 9 measured levels in insulators, which are less surely assigned, HSE06 gave a value for 7, and was 0.54 eV off on average (8% of the insulator's calculated gap), mostly too low. That missed our marks, but beat predicting no change between like cases. Against 36 measured valence offsets at insulators, HSE06 was 0.73 eV off on average (36% of their size), mostly too low. That missed our marks, but beat predicting no change between like cases. HSE06's isotropic hyperfine couplings were a median of 22% from 9 measured ones. That missed our marks, but beat predicting no change between like cases."], "members": [{"member": "0%: a dangling bond on Ga, backed by three N, 0.6 Å into the GaN from interface 1, the Ga face, (0001), of GaN under Si₃N₄ (at H159), from the valence edge of GaN", "HSE06": 2.56, "HISS": 3.01, "TASK": 2.06, "r²SCAN": 1.88}, {"member": "25%: a dangling bond on Al, backed by three N, 0.7 Å into the Al₀.₂₅Ga₀.₇₅N from interface 1, the metal face, (0001), of Al₀.₂₅Ga₀.₇₅N under Si₃N₄ (at H159), from the valence edge of Al₀.₂₅Ga₀.₇₅N", "HSE06": 3.2, "HISS": 3.7, "TASK": 2.88, "r²SCAN": 2.52}], "agreement": {"margin": 0.05, "HISS against HSE06": {"on_each_member's_sign": {"agree": 2, "disagree": 0}, "on_each_pair's_order": {"agree": 1, "disagree": 0}, "mean_difference": 0.475, "mean_absolute_difference_as_percent_of_the_mean_size": 16.5, "mean_absolute_difference_in_changes_between_members_as_percent_of_their_mean_size": 7.8}, "TASK against HSE06": {"on_each_member's_sign": {"agree": 2, "disagree": 0}, "on_each_pair's_order": {"agree": 1, "disagree": 0}, "mean_difference": -0.41, "mean_absolute_difference_as_percent_of_the_mean_size": 14.2, "mean_absolute_difference_in_changes_between_members_as_percent_of_their_mean_size": 28.1}, "r²SCAN against HSE06": {"on_each_member's_sign": {"agree": 2, "disagree": 0}, "on_each_pair's_order": {"agree": 1, "disagree": 0}, "mean_difference": -0.68, "mean_absolute_difference_as_percent_of_the_mean_size": 23.6, "mean_absolute_difference_in_changes_between_members_as_percent_of_their_mean_size": 0.0}}}, {"quantity": "the level 0/−1, in eV over the valence edge that each member names", "methods_and_checks": ["Plane-wave PAW DFT, with waves that fade out about a cutoff of 510 eV and end at 561, the one k-point (¼, ¼, ¼) and 0.01 eV of Gaussian smearing. The meta-GGA r²SCAN and the screened hybrid HSE06 each relaxed all the atoms, at a fixed lattice. Each cell is a periodic stack of 200 to 350 atoms or so, and a charge's images are corrected for in a model of layered dielectrics. Each charge has the lowest form that a search found near that site with the charge kept at the defect. Where a level lies outside the stack's gap, one of its charges is only metastable, and may lie several eV over a form that gives its carrier to the bands. A layer's band edges are calculated apart, in the same functional on a k-mesh, and lined up by the potential at its inner atoms. They are the bulk material's, and lack a thin layer's confinement, though a monolayer's are those of the lone sheet. A crystal's have r²SCAN's shift from spin–orbit coupling, which nothing else has, and a glass's lie in the tails of its bands. Against 10 measured levels of dangling bonds at Si and SiC under SiO₂, HSE06 was 0.58 eV off on average (28% of the gap). That failed our check, as it did no better between like cases than predicting no change. On Si its +1/0 levels were on average 0.31 eV too low (28%), and its 0/−1 levels 0.13 eV too high (12%). On SiC those of a C adatom over a second-layer C, which may not be the measured centre, were 2.01 eV too high (62%). On the hollow site, which was tried afterwards, its +1/0 level was 0.43 eV too low (13%), and its 0/−1 level 0.92 eV too high (28%). Against 46 measured levels of main-group defects in bulk crystals, placed in the middle of such stacks' channels, HSE06 gave a value for 43, and was 0.13 eV off on average (7% of the gap). That missed our marks, but beat predicting no change between like cases. Against 24 measured levels of transition metals placed likewise, HSE06 was 0.18 eV off on average (13% of the gap). That passed our check. Against 9 measured levels in insulators, which are less surely assigned, HSE06 gave a value for 7, and was 0.54 eV off on average (8% of the insulator's calculated gap), mostly too low. That missed our marks, but beat predicting no change between like cases. Against 36 measured valence offsets at insulators, HSE06 was 0.73 eV off on average (36% of their size), mostly too low. That missed our marks, but beat predicting no change between like cases. HSE06's isotropic hyperfine couplings were a median of 22% from 9 measured ones. That missed our marks, but beat predicting no change between like cases."], "members": [{"member": "0%: a dangling bond on Ga, backed by three N, 0.6 Å into the GaN from interface 1, the Ga face, (0001), of GaN under Si₃N₄ (at H159), from the valence edge of GaN", "HSE06": 3.11, "HISS": 3.66, "TASK": 2.82, "r²SCAN": 2.49}, {"member": "25%: a dangling bond on Al, backed by three N, 0.7 Å into the Al₀.₂₅Ga₀.₇₅N from interface 1, the metal face, (0001), of Al₀.₂₅Ga₀.₇₅N under Si₃N₄ (at H159), from the valence edge of Al₀.₂₅Ga₀.₇₅N", "HSE06": 4.01, "HISS": 4.69, "TASK": 3.98, "r²SCAN": 3.41}], "agreement": {"margin": 0.05, "HISS against HSE06": {"on_each_member's_sign": {"agree": 2, "disagree": 0}, "on_each_pair's_order": {"agree": 1, "disagree": 0}, "mean_difference": 0.615, "mean_absolute_difference_as_percent_of_the_mean_size": 17.3, "mean_absolute_difference_in_changes_between_members_as_percent_of_their_mean_size": 14.4}, "TASK against HSE06": {"on_each_member's_sign": {"agree": 2, "disagree": 0}, "on_each_pair's_order": {"agree": 1, "disagree": 0}, "mean_difference": -0.16, "mean_absolute_difference_as_percent_of_the_mean_size": 4.5, "mean_absolute_difference_in_changes_between_members_as_percent_of_their_mean_size": 28.9}, "r²SCAN against HSE06": {"on_each_member's_sign": {"agree": 2, "disagree": 0}, "on_each_pair's_order": {"agree": 1, "disagree": 0}, "mean_difference": -0.61, "mean_absolute_difference_as_percent_of_the_mean_size": 17.1, "mean_absolute_difference_in_changes_between_members_as_percent_of_their_mean_size": 2.2}}}, {"quantity": "the formation energy of charge +1, in eV, from the site with its H, with atoms exchanged with their elements and the Fermi level at the valence edge that each member names", "methods_and_checks": ["Plane-wave PAW DFT, with waves that fade out about a cutoff of 510 eV and end at 561, the one k-point (¼, ¼, ¼) and 0.01 eV of Gaussian smearing. The meta-GGA r²SCAN and the screened hybrid HSE06 each relaxed all the atoms, at a fixed lattice. Each cell is a periodic stack of 200 to 350 atoms or so, and a charge's images are corrected for in a model of layered dielectrics. Each charge has the lowest form that a search found near that site with the charge kept at the defect. Where a level lies outside the stack's gap, one of its charges is only metastable, and may lie several eV over a form that gives its carrier to the bands. A layer's band edges are calculated apart, in the same functional on a k-mesh, and lined up by the potential at its inner atoms. They are the bulk material's, and lack a thin layer's confinement, though a monolayer's are those of the lone sheet. A crystal's have r²SCAN's shift from spin–orbit coupling, which nothing else has, and a glass's lie in the tails of its bands. Against 10 measured levels of dangling bonds at Si and SiC under SiO₂, HSE06 was 0.58 eV off on average (28% of the gap). That failed our check, as it did no better between like cases than predicting no change. On Si its +1/0 levels were on average 0.31 eV too low (28%), and its 0/−1 levels 0.13 eV too high (12%). On SiC those of a C adatom over a second-layer C, which may not be the measured centre, were 2.01 eV too high (62%). On the hollow site, which was tried afterwards, its +1/0 level was 0.43 eV too low (13%), and its 0/−1 level 0.92 eV too high (28%). Against 46 measured levels of main-group defects in bulk crystals, placed in the middle of such stacks' channels, HSE06 gave a value for 43, and was 0.13 eV off on average (7% of the gap). That missed our marks, but beat predicting no change between like cases. Against 24 measured levels of transition metals placed likewise, HSE06 was 0.18 eV off on average (13% of the gap). That passed our check. Against 9 measured levels in insulators, which are less surely assigned, HSE06 gave a value for 7, and was 0.54 eV off on average (8% of the insulator's calculated gap), mostly too low. That missed our marks, but beat predicting no change between like cases. Against 36 measured valence offsets at insulators, HSE06 was 0.73 eV off on average (36% of their size), mostly too low. That missed our marks, but beat predicting no change between like cases. HSE06's isotropic hyperfine couplings were a median of 22% from 9 measured ones. That missed our marks, but beat predicting no change between like cases."], "members": [{"member": "0%: a dangling bond on Ga, backed by three N, 0.6 Å into the GaN from interface 1, the Ga face, (0001), of GaN under Si₃N₄ (at H159), from the valence edge of GaN", "HSE06": -1.5, "HISS": -1.8, "r²SCAN": -0.85}, {"member": "25%: a dangling bond on Al, backed by three N, 0.7 Å into the Al₀.₂₅Ga₀.₇₅N from interface 1, the metal face, (0001), of Al₀.₂₅Ga₀.₇₅N under Si₃N₄ (at H159), from the valence edge of Al₀.₂₅Ga₀.₇₅N", "HSE06": -1.86, "HISS": -2.22, "r²SCAN": -1.21}], "agreement": {"margin": 0.05, "all methods": {"on_each_member's_sign": {"agree": 2, "disagree": 0}, "on_each_pair's_order": {"agree": 1, "disagree": 0}}, "HISS against HSE06": {"on_each_member's_sign": {"agree": 2, "disagree": 0}, "on_each_pair's_order": {"agree": 1, "disagree": 0}, "mean_difference": -0.33, "mean_absolute_difference_as_percent_of_the_mean_size": 19.6, "mean_absolute_difference_in_changes_between_members_as_percent_of_their_mean_size": 16.7}, "r²SCAN against HSE06": {"on_each_member's_sign": {"agree": 2, "disagree": 0}, "on_each_pair's_order": {"agree": 1, "disagree": 0}, "mean_difference": 0.65, "mean_absolute_difference_as_percent_of_the_mean_size": 38.7, "mean_absolute_difference_in_changes_between_members_as_percent_of_their_mean_size": 0.0}}}, {"quantity": "the formation energy of charge 0, in eV, from the site with its H, with atoms exchanged with their elements", "methods_and_checks": ["Plane-wave PAW DFT, with waves that fade out about a cutoff of 510 eV and end at 561, the one k-point (¼, ¼, ¼) and 0.01 eV of Gaussian smearing. The meta-GGA r²SCAN and the screened hybrid HSE06 each relaxed all the atoms, at a fixed lattice. Each cell is a periodic stack of 200 to 350 atoms or so, and a charge's images are corrected for in a model of layered dielectrics. Each charge has the lowest form that a search found near that site with the charge kept at the defect. Where a level lies outside the stack's gap, one of its charges is only metastable, and may lie several eV over a form that gives its carrier to the bands. A layer's band edges are calculated apart, in the same functional on a k-mesh, and lined up by the potential at its inner atoms. They are the bulk material's, and lack a thin layer's confinement, though a monolayer's are those of the lone sheet. A crystal's have r²SCAN's shift from spin–orbit coupling, which nothing else has, and a glass's lie in the tails of its bands. Against 10 measured levels of dangling bonds at Si and SiC under SiO₂, HSE06 was 0.58 eV off on average (28% of the gap). That failed our check, as it did no better between like cases than predicting no change. On Si its +1/0 levels were on average 0.31 eV too low (28%), and its 0/−1 levels 0.13 eV too high (12%). On SiC those of a C adatom over a second-layer C, which may not be the measured centre, were 2.01 eV too high (62%). On the hollow site, which was tried afterwards, its +1/0 level was 0.43 eV too low (13%), and its 0/−1 level 0.92 eV too high (28%). Against 46 measured levels of main-group defects in bulk crystals, placed in the middle of such stacks' channels, HSE06 gave a value for 43, and was 0.13 eV off on average (7% of the gap). That missed our marks, but beat predicting no change between like cases. Against 24 measured levels of transition metals placed likewise, HSE06 was 0.18 eV off on average (13% of the gap). That passed our check. Against 9 measured levels in insulators, which are less surely assigned, HSE06 gave a value for 7, and was 0.54 eV off on average (8% of the insulator's calculated gap), mostly too low. That missed our marks, but beat predicting no change between like cases. Against 36 measured valence offsets at insulators, HSE06 was 0.73 eV off on average (36% of their size), mostly too low. That missed our marks, but beat predicting no change between like cases. HSE06's isotropic hyperfine couplings were a median of 22% from 9 measured ones. That missed our marks, but beat predicting no change between like cases."], "members": [{"member": "0%: a dangling bond on Ga, backed by three N, 0.6 Å into the GaN from interface 1, the Ga face, (0001), of GaN under Si₃N₄ (at H159), from the valence edge of GaN", "HSE06": 1.06, "HISS": 1.2, "r²SCAN": 1.03}, {"member": "25%: a dangling bond on Al, backed by three N, 0.7 Å into the Al₀.₂₅Ga₀.₇₅N from interface 1, the metal face, (0001), of Al₀.₂₅Ga₀.₇₅N under Si₃N₄ (at H159), from the valence edge of Al₀.₂₅Ga₀.₇₅N", "HSE06": 1.34, "HISS": 1.47, "r²SCAN": 1.32}], "agreement": {"margin": 0.05, "all methods": {"on_each_member's_sign": {"agree": 2, "disagree": 0}, "on_each_pair's_order": {"agree": 1, "disagree": 0}}, "HISS against HSE06": {"on_each_member's_sign": {"agree": 2, "disagree": 0}, "on_each_pair's_order": {"agree": 1, "disagree": 0}, "mean_difference": 0.135, "mean_absolute_difference_as_percent_of_the_mean_size": 11.2, "mean_absolute_difference_in_changes_between_members_as_percent_of_their_mean_size": 3.6}, "r²SCAN against HSE06": {"on_each_member's_sign": {"agree": 2, "disagree": 0}, "on_each_pair's_order": {"agree": 1, "disagree": 0}, "mean_difference": -0.025, "mean_absolute_difference_as_percent_of_the_mean_size": 2.1, "mean_absolute_difference_in_changes_between_members_as_percent_of_their_mean_size": 3.6}}}, {"quantity": "the formation energy of charge −1, in eV, from the site with its H, with atoms exchanged with their elements and the Fermi level at the valence edge that each member names", "methods_and_checks": ["Plane-wave PAW DFT, with waves that fade out about a cutoff of 510 eV and end at 561, the one k-point (¼, ¼, ¼) and 0.01 eV of Gaussian smearing. The meta-GGA r²SCAN and the screened hybrid HSE06 each relaxed all the atoms, at a fixed lattice. Each cell is a periodic stack of 200 to 350 atoms or so, and a charge's images are corrected for in a model of layered dielectrics. Each charge has the lowest form that a search found near that site with the charge kept at the defect. Where a level lies outside the stack's gap, one of its charges is only metastable, and may lie several eV over a form that gives its carrier to the bands. A layer's band edges are calculated apart, in the same functional on a k-mesh, and lined up by the potential at its inner atoms. They are the bulk material's, and lack a thin layer's confinement, though a monolayer's are those of the lone sheet. A crystal's have r²SCAN's shift from spin–orbit coupling, which nothing else has, and a glass's lie in the tails of its bands. Against 10 measured levels of dangling bonds at Si and SiC under SiO₂, HSE06 was 0.58 eV off on average (28% of the gap). That failed our check, as it did no better between like cases than predicting no change. On Si its +1/0 levels were on average 0.31 eV too low (28%), and its 0/−1 levels 0.13 eV too high (12%). On SiC those of a C adatom over a second-layer C, which may not be the measured centre, were 2.01 eV too high (62%). On the hollow site, which was tried afterwards, its +1/0 level was 0.43 eV too low (13%), and its 0/−1 level 0.92 eV too high (28%). Against 46 measured levels of main-group defects in bulk crystals, placed in the middle of such stacks' channels, HSE06 gave a value for 43, and was 0.13 eV off on average (7% of the gap). That missed our marks, but beat predicting no change between like cases. Against 24 measured levels of transition metals placed likewise, HSE06 was 0.18 eV off on average (13% of the gap). That passed our check. Against 9 measured levels in insulators, which are less surely assigned, HSE06 gave a value for 7, and was 0.54 eV off on average (8% of the insulator's calculated gap), mostly too low. That missed our marks, but beat predicting no change between like cases. Against 36 measured valence offsets at insulators, HSE06 was 0.73 eV off on average (36% of their size), mostly too low. That missed our marks, but beat predicting no change between like cases. HSE06's isotropic hyperfine couplings were a median of 22% from 9 measured ones. That missed our marks, but beat predicting no change between like cases."], "members": [{"member": "0%: a dangling bond on Ga, backed by three N, 0.6 Å into the GaN from interface 1, the Ga face, (0001), of GaN under Si₃N₄ (at H159), from the valence edge of GaN", "HSE06": 4.17, "HISS": 4.86, "r²SCAN": 3.52}, {"member": "25%: a dangling bond on Al, backed by three N, 0.7 Å into the Al₀.₂₅Ga₀.₇₅N from interface 1, the metal face, (0001), of Al₀.₂₅Ga₀.₇₅N under Si₃N₄ (at H159), from the valence edge of Al₀.₂₅Ga₀.₇₅N", "HSE06": 5.34, "HISS": 6.16, "r²SCAN": 4.73}], "agreement": {"margin": 0.05, "all methods": {"on_each_member's_sign": {"agree": 2, "disagree": 0}, "on_each_pair's_order": {"agree": 1, "disagree": 0}}, "HISS against HSE06": {"on_each_member's_sign": {"agree": 2, "disagree": 0}, "on_each_pair's_order": {"agree": 1, "disagree": 0}, "mean_difference": 0.755, "mean_absolute_difference_as_percent_of_the_mean_size": 15.9, "mean_absolute_difference_in_changes_between_members_as_percent_of_their_mean_size": 11.1}, "r²SCAN against HSE06": {"on_each_member's_sign": {"agree": 2, "disagree": 0}, "on_each_pair's_order": {"agree": 1, "disagree": 0}, "mean_difference": -0.63, "mean_absolute_difference_as_percent_of_the_mean_size": 13.2, "mean_absolute_difference_in_changes_between_members_as_percent_of_their_mean_size": 3.4}}}]}